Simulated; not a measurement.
{"formula": "YBiBr6", "space_group": "C2", "property": "one free layer's structure and bands, and the energy to peel it off the crystal", "method": {"name": "r²SCAN+rVV10, with HSE06 for the gap that is marked so", "program": "dft", "known_error": "In our tests its exfoliation energies lay within the wide scatter of measurements for three crystals and 35% under the one measurement for a fourth, the gaps of 11 monolayers were on average a fifth narrower than tunnelling spectra give on a substrate (which itself narrows them), and the ionisation energies of three dichalcogenides were within 0.15 eV of the usual values on a substrate, so that with the narrow gaps their affinities came out 0.4 to 0.6 eV too large, while wide-gap BN's ionisation energy was 1.5 eV too small. Those tests were all without HSE06."}, "notes": ["Here k is in the reciprocal vectors of the layer's cell.", "The layer's other figures leave out spin–orbit coupling.", "The shortest contact between the crystal's layers is Br–Br.", "The layer was relaxed with about 14 Å of vacuum between its images, keeping its symmetry, and wasn't tested for distortions or unstable vibrations. Its cell is converged to about 0.3% by its stress, with any steps made between relaxations in fixed cells.", "The space group and the ground state are the bulk crystal's, as are the sizes of the errors in the later notes, though their warnings about the method hold for the layer too.", "The remaining notes are on the crystal's structure and ground state.", "Without spin–orbit coupling, the gap in r²SCAN+rVV10 of a compound of Pb, Bi or Po can be far wider than the real one, as it is in PbTe and Bi₂Te₃.", "With spin–orbit coupling a gap in r²SCAN+rVV10 is usually too narrow, so it needn't be nearer the real one than the gap without."], "caution": "Some of these results are doubtful; see the notes after them.", "values": {"exfoliation_energy_meV_per_Å2": 10.4, "exfoliation_energy_meV_per_atom": 57, "layer_band_gap_eV": 4.13, "layer_gap_is_direct": null, "layer_least_direct_gap_eV": 4.22, "layer_least_direct_gap_at": "a point near k = (0.13, 0.09)", "layer_band_gap_hse06_eV": 4.61, "layer_band_gap_with_spin_orbit_eV": 2.98, "layer_ionisation_energy_eV": 7.51, "layer_electron_affinity_eV": 3.38, "layer_magnetic_order": "none", "layer_thickness_between_outermost_nuclei_Å": 3.23, "layer_strain_when_freed_percent": {"least": 0.2, "greatest": 0.3}, "layer_spacing_in_the_crystal_Å": 6.36, "shortest_contact_between_layers_Å": 3.89}, "structure": {"free_layer": {"layer_group_in_its_standard_setting": "p312", "cell": {"a": 7.133, "b": 7.133, "gamma": 120.0}, "columns": ["element", "x", "y", "height_Å"], "atoms": [["Y", 0.3333, 0.6667, 0.0], ["Bi", 0.0, 0.0, 0.0], ["Br", 0.0182, 0.6773, -1.616], ["Br", 0.3227, 0.3409, -1.616], ["Br", 0.6592, 0.9818, -1.616], ["Br", 0.0182, 0.3409, 1.616], ["Br", 0.3227, 0.9818, 1.616], ["Br", 0.6592, 0.6773, 1.616]], "relaxed_in": "r²SCAN+rVV10"}, "bulk_crystal": {"cell": {"a": 7.122, "b": 12.322, "c": 6.778, "beta": 110.34}, "sites": [["Y", "2a", 0, 0, 0], ["Bi", "2a", 0, 0.3327, 0], ["Br", "4c", 0.2406, 0.9969, 0.7498], ["Br", "4c", 0.237, 0.1625, 0.2568], ["Br", "4c", 0.2507, 0.3402, 0.7482]], "relaxed_in": "r²SCAN+rVV10", "starting_structure": "a calculated one from the Open Quantum Materials Database"}}, "ground_state": {"method": "r²SCAN+rVV10", "program": "dft", "energy_above_hull_meV_per_atom": 0, "magnetic_order": "none"}, "notes_on_the_results": {"notes": ["The layer's gap comes out indirect, with its valence top at a point 0.4 of the way from Γ to K and its conduction bottom at Γ, but by under 0.1 eV, too little for the method to settle.", "In HSE06, by the DFT code, at the same positions and without spin–orbit coupling, the layer's gap is 4.61 eV, indirect by 0.10 eV. The crystal's gap in HSE06 is 4.39 eV.", "In the DFT code's r²SCAN+rVV10, the layer's gap is 2.98 eV with spin–orbit coupling and 4.13 eV without."]}, "run_times": {"this_property": ["r²SCAN+rVV10 single point, 9 runs (8 atoms): from 9 s (12 k-points, cell with vacuum) to 21 s (16 k-points, cell with vacuum) on 4 vCPUs (Intel Xeon), summing to 2.1 min.", "r²SCAN+rVV10 relaxation in a fixed cell, 4 runs (8 atoms, 16 k-points, cell with vacuum, 4 steps): 6 to 17 s each on 16 vCPUs, summing to 41 s.", "r²SCAN+rVV10 single point with band energies, 4 runs (8 atoms, cell with vacuum): from 12 s (16 k-points, bands at 29 k-points) to 20 s (16 k-points, bands at 66 k-points) on 16 vCPUs (Intel Xeon), summing to 66 s.", "r²SCAN+rVV10 single point with band energies (8 atoms, 16 k-points, bands at 21 k-points, cell with vacuum): 24 s on 4 vCPUs (Intel Xeon).", "HSE06 single point with band energies, 2 runs (8 atoms): 12 s (3×3×3 k-mesh, bands at 5 k-points) and 74 s (12 k-points, bands at 3 k-points, cell with vacuum) on 16 vCPUs.", "r²SCAN+rVV10+SOC single point with band energies, 2 runs (8 atoms, 12 k-points, cell with vacuum): 17 s (bands at 12 k-points) and 25 s (with a search for the band edges over many further k-points) on 16 vCPUs (Intel Xeon).", "Together these used 73 vCPU-minutes."]}}